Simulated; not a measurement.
{"material": "Si₀.₂₅Ge₀.₇₅/Ge on Si₀.₆₂₅Ge₀.₃₇₅(110)", "family": "junctions of silicon, germanium and tin", "design": {"substrate": "Si0.625Ge0.375", "face": "110", "first": "Si0.25Ge0.75", "second": "Ge"}, "junction": "Si₀.₂₅Ge₀.₇₅/Ge on Si₀.₆₂₅Ge₀.₃₇₅(110)", "substrate": "Si0.625Ge0.375", "face": "110", "method": "VASP. Each layer is strained to the substrate's lattice and relaxed in r²SCAN+rVV10. Its band edges are HSE06's, plus the shift that spin–orbit coupling gives the valence edge in r²SCAN. A superlattice of the two, relaxed in r²SCAN, lines them up. An alloy's conduction edge is the centre of its lowest unfolded valley. Its valence edge comes from the centre of its cell's three top levels, split again by the standard three-band formula, with its parents' calculated splitting under this strain and the cell's own strength of spin–orbit coupling.", "check_against_measurements": {"summary": "Against 19 measured junctions on (001), the barrier for holes missed by 0.10 eV on average, which passed narrowly. Most were measured by only one laboratory each, 17 have pure silicon as one side, and only three differ in tin, by up to 10%. The four barriers for electrons all join silicon to alloys with at most 35% germanium, so those in germanium-rich or tin alloys are unchecked, as are junctions of germanium with its tin alloys, the (110) face and the gaps.", "properties": {"barrier for holes": {"bar": "met", "least_change_taken_as_resolved": "0.2 eV"}, "barrier for electrons": {"bar": "missed, with only four measured junctions against the six needed, though those were 0.05 eV off on average", "least_change_taken_as_resolved": "0.2 eV"}}}, "limits": "The atoms are at rest and the interfaces abrupt. Each layer is taken as coherent and uniform, whether or not it could be grown so. This method's gaps are mostly too small, by up to about 0.3 eV in cubic III–V compounds, 0.5 in cubic II–VI ones and 0.9 in ZnO, so it can close a narrow gap that is really open. Against the centre of the top levels in cells of 256 atoms, in r²SCAN without spin–orbit coupling, an alloy's valence edge was mostly within 0.04 eV, but up to 0.12 too low in alloys of very unlike anions, whose highest, partly localised level lay up to 0.18 above it. The small cell also mixes the valleys, so the conduction edge can lie 0.3 eV above the cell's lowest level, and is then uncertain by about 0.1.", "definition": "A barrier is the step in energy that a carrier meets in passing from the first layer into the second, as the mean of the superlattice's two interfaces. For electrons it is the second layer's conduction edge less the first's, and for holes the first layer's valence edge less the second's.", "barriers_eV": {"HSE06": {"electrons": 0.023, "holes": -0.254}, "HSE06 with spin–orbit coupling": {"electrons": 0.023, "holes": -0.266}}, "alignment_as_calculated": "of type II, with electrons in the first layer and holes in the second, whose edges lie 0.47 eV apart, though its smaller barrier is near enough to zero for the method's error to change the type", "first_layer": {"material": "Si0.25Ge0.75", "cell": "one special quasirandom structure of 32 atoms", "unstrained_a_by_Vegards_law_A": 5.596, "mean_strain_in_plane_percent": -1.47, "strain_along_growth_axis_percent": 0.54, "mean_tensile_stress_in_plane_GPa": -2.7, "mean_bond_lengths_A": {"Ge–Ge": 2.423, "Si–Ge": 2.385, "Si–Si": 2.355}, "band_gap_eV": {"HSE06": 0.803, "HSE06 with spin–orbit coupling": 0.736}, "HSE06_valleys_above_conduction_edge_eV": {"Δ": [0.16, 0.16, 0.0], "X": [0.3, 0.28, 0.04], "L": [0.43, 0.44, 0.19, 0.2], "Γ": [1.01]}, "splitting_of_top_two_valence_bands_from_its_parents_under_this_strain_eV": 0.095, "small_cells_own_highest_level_above_the_valence_edge_eV": -0.011, "structure_before_relaxing": {"cell_A": [[7.798, 0.0, 0.0], [0.0, 11.028, 0.0], [0.0, 0.0, 7.984]], "symbols": ["Ge", "Ge", "Ge", "Ge", "Ge", "Ge", "Ge", "Si", "Si", "Ge", "Ge", "Ge", "Ge", "Ge", "Ge", "Ge", "Ge", "Ge", "Ge", "Ge", "Ge", "Ge", "Si", "Ge", "Si", "Si", "Ge", "Ge", "Si", "Ge", "Si", "Si"], "positions_A": [[0.0, 0.0, 0.998], [0.0, 1.378, 2.994], [1.949, 2.757, 2.994], [1.949, 4.136, 0.998], [0.0, 0.0, 4.99], [0.0, 1.378, 6.986], [1.949, 2.757, 6.986], [1.949, 4.136, 4.99], [0.0, 5.514, 0.998], [0.0, 6.892, 2.994], [1.949, 8.271, 2.994], [1.949, 9.65, 0.998], [0.0, 5.514, 4.99], [0.0, 6.892, 6.986], [1.949, 8.271, 6.986], [1.949, 9.65, 4.99], [3.899, 0.0, 0.998], [3.899, 1.378, 2.994], [5.848, 2.757, 2.994], [5.848, 4.136, 0.998], [3.899, 0.0, 4.99], [3.899, 1.378, 6.986], [5.848, 2.757, 6.986], [5.848, 4.136, 4.99], [3.899, 5.514, 0.998], [3.899, 6.892, 2.994], [5.848, 8.271, 2.994], [5.848, 9.65, 0.998], [3.899, 5.514, 4.99], [3.899, 6.892, 6.986], [5.848, 8.271, 6.986], [5.848, 9.65, 4.99]]}, "structure_after_relaxing": {"cell_A": [[7.798, 0.0, 0.0], [0.0, 11.028, 0.0], [0.0, 0.0, 7.956]], "symbols": ["Ge", "Ge", "Ge", "Ge", "Ge", "Ge", "Ge", "Si", "Si", "Ge", "Ge", "Ge", "Ge", "Ge", "Ge", "Ge", "Ge", "Ge", "Ge", "Ge", "Ge", "Ge", "Si", "Ge", "Si", "Si", "Ge", "Ge", "Si", "Ge", "Si", "Si"], "positions_A": [[-0.005, 0.009, 0.99], [-0.003, 1.376, 2.992], [1.954, 2.798, 3.011], [1.954, 4.184, 0.995], [-0.035, -0.02, 4.978], [-0.024, 1.406, 6.954], [1.958, 2.806, 6.936], [1.979, 4.161, 4.973], [-0.012, 5.527, 0.987], [-0.006, 6.858, 2.964], [1.979, 8.238, 2.98], [1.957, 9.636, 0.994], [0.018, 5.5, 4.979], [-0.028, 6.884, 6.98], [1.953, 8.26, 6.965], [1.952, 9.629, 4.973], [3.903, 0.015, 0.987], [3.904, 1.37, 2.989], [5.846, 2.783, 2.979], [5.844, 4.155, 0.971], [3.933, -0.015, 4.982], [3.925, 1.399, 6.958], [5.841, 2.787, 6.965], [5.818, 4.132, 4.995], [3.911, 5.547, 1.012], [3.905, 6.838, 2.989], [5.818, 8.257, 3.011], [5.841, 9.609, 0.972], [3.883, 5.522, 4.954], [3.925, 6.862, 6.954], [5.842, 8.274, 6.937], [5.845, 9.603, 4.996]]}}, "second_layer": {"material": "Ge", "cell": "four atoms", "unstrained_a_by_Vegards_law_A": 5.65, "mean_strain_in_plane_percent": -2.41, "strain_along_growth_axis_percent": 1.26, "mean_tensile_stress_in_plane_GPa": -4.6, "mean_bond_lengths_A": {"Ge–Ge": 2.418}, "band_gap_eV": {"HSE06": 0.572, "HSE06 with spin–orbit coupling": 0.493}, "HSE06_valleys_above_conduction_edge_eV": {"L": [0.46, 0.46, -0.0, -0.0], "Δ": [0.36, 0.36, 0.07], "X": [0.55, 0.55, 0.08], "Γ": [0.49]}, "r2SCAN_splitting_of_top_two_valence_bands_eV": 0.141, "structure_before_relaxing": {"cell_A": [[3.899, 0.0, 0.0], [0.0, 5.514, 0.0], [0.0, 0.0, 4.054]], "symbols": ["Ge", "Ge", "Ge", "Ge"], "positions_A": [[0.0, 0.0, 1.014], [0.0, 1.378, 3.04], [1.949, 2.757, 3.04], [1.949, 4.136, 1.014]]}, "structure_after_relaxing": {"cell_A": [[3.899, 0.0, 0.0], [0.0, 5.514, 0.0], [0.0, 0.0, 4.046]], "symbols": ["Ge", "Ge", "Ge", "Ge"], "positions_A": [[0.0, 0.015, 1.011], [-0.0, 1.364, 3.034], [1.949, 2.772, 3.034], [1.949, 4.121, 1.011]]}}, "superlattice_before_relaxing": {"cell_A": [[7.798, 0.0, 0.0], [0.0, 11.028, 0.0], [0.0, 0.0, 32.095]], "symbols": ["Ge", "Ge", "Ge", "Ge", "Ge", "Ge", "Ge", "Si", "Si", "Ge", "Ge", "Ge", "Ge", "Ge", "Ge", "Ge", "Ge", "Ge", "Ge", "Ge", "Ge", "Ge", "Si", "Ge", "Si", "Si", "Ge", "Ge", "Si", "Ge", "Si", "Si", "Ge", "Ge", "Ge", "Ge", "Ge", "Ge", "Ge", "Si", "Si", "Ge", "Ge", "Ge", "Ge", "Ge", "Ge", "Ge", "Ge", "Ge", "Ge", "Ge", "Ge", "Ge", "Si", "Ge", "Si", "Si", "Ge", "Ge", "Si", "Ge", "Si", "Si", "Ge", "Ge", "Ge", "Ge", "Ge", "Ge", "Ge", "Ge", "Ge", "Ge", "Ge", "Ge", "Ge", "Ge", "Ge", "Ge", "Ge", "Ge", "Ge", "Ge", "Ge", "Ge", "Ge", "Ge", "Ge", "Ge", "Ge", "Ge", "Ge", "Ge", "Ge", "Ge", "Ge", "Ge", "Ge", "Ge", "Ge", "Ge", "Ge", "Ge", "Ge", "Ge", "Ge", "Ge", "Ge", "Ge", "Ge", "Ge", "Ge", "Ge", "Ge", "Ge", "Ge", "Ge", "Ge", "Ge", "Ge", "Ge", "Ge", "Ge", "Ge", "Ge", "Ge", "Ge"], "positions_A": [[7.793, 0.009, 0.99], [7.795, 1.376, 2.992], [1.954, 2.798, 3.011], [1.954, 4.184, 0.995], [7.763, 11.008, 4.978], [7.774, 1.406, 6.954], [1.958, 2.806, 6.936], [1.979, 4.161, 4.973], [7.786, 5.527, 0.987], [7.791, 6.858, 2.964], [1.979, 8.238, 2.98], [1.957, 9.636, 0.994], [0.018, 5.5, 4.979], [7.77, 6.884, 6.98], [1.953, 8.26, 6.965], [1.952, 9.629, 4.973], [3.903, 0.015, 0.987], [3.904, 1.37, 2.989], [5.846, 2.783, 2.979], [5.844, 4.155, 0.971], [3.933, 11.013, 4.982], [3.925, 1.399, 6.958], [5.841, 2.787, 6.965], [5.818, 4.132, 4.995], [3.911, 5.547, 1.012], [3.905, 6.838, 2.989], [5.818, 8.257, 3.011], [5.841, 9.609, 0.972], [3.883, 5.522, 4.954], [3.925, 6.862, 6.954], [5.842, 8.274, 6.937], [5.845, 9.603, 4.996], [7.793, 0.009, 8.947], [7.795, 1.376, 10.949], [1.954, 2.798, 10.967], [1.954, 4.184, 8.951], [7.763, 11.008, 12.934], [7.774, 1.406, 14.91], [1.958, 2.806, 14.892], [1.979, 4.161, 12.929], [7.786, 5.527, 8.943], [7.791, 6.858, 10.92], [1.979, 8.238, 10.936], [1.957, 9.636, 8.95], [0.018, 5.5, 12.936], [7.77, 6.884, 14.937], [1.953, 8.26, 14.922], [1.952, 9.629, 12.929], [3.903, 0.015, 8.943], [3.904, 1.37, 10.945], [5.846, 2.783, 10.936], [5.844, 4.155, 8.927], [3.933, 11.013, 12.938], [3.925, 1.399, 14.914], [5.841, 2.787, 14.921], [5.818, 4.132, 12.952], [3.911, 5.547, 8.968], [3.905, 6.838, 10.946], [5.818, 8.257, 10.968], [5.841, 9.609, 8.928], [3.883, 5.522, 12.911], [3.925, 6.862, 14.911], [5.842, 8.274, 14.894], [5.845, 9.603, 12.952], [0.0, 0.015, 16.924], [0.0, 1.364, 18.947], [1.949, 2.772, 18.947], [1.949, 4.121, 16.924], [0.0, 0.015, 20.97], [0.0, 1.364, 22.993], [1.949, 2.772, 22.993], [1.949, 4.121, 20.97], [0.0, 0.015, 25.015], [0.0, 1.364, 27.038], [1.949, 2.772, 27.038], [1.949, 4.121, 25.015], [0.0, 0.015, 29.061], [0.0, 1.364, 31.084], [1.949, 2.772, 31.084], [1.949, 4.121, 29.061], [0.0, 5.529, 16.924], [0.0, 6.878, 18.947], [1.949, 8.286, 18.947], [1.949, 9.635, 16.924], [0.0, 5.529, 20.97], [0.0, 6.878, 22.993], [1.949, 8.286, 22.993], [1.949, 9.635, 20.97], [0.0, 5.529, 25.015], [0.0, 6.878, 27.038], [1.949, 8.286, 27.038], [1.949, 9.635, 25.015], [0.0, 5.529, 29.061], [0.0, 6.878, 31.084], [1.949, 8.286, 31.084], [1.949, 9.635, 29.061], [3.899, 0.015, 16.924], [3.899, 1.364, 18.947], [5.848, 2.772, 18.947], [5.848, 4.121, 16.924], [3.899, 0.015, 20.97], [3.899, 1.364, 22.993], [5.848, 2.772, 22.993], [5.848, 4.121, 20.97], [3.899, 0.015, 25.015], [3.899, 1.364, 27.038], [5.848, 2.772, 27.038], [5.848, 4.121, 25.015], [3.899, 0.015, 29.061], [3.899, 1.364, 31.084], [5.848, 2.772, 31.084], [5.848, 4.121, 29.061], [3.899, 5.529, 16.924], [3.899, 6.878, 18.947], [5.848, 8.286, 18.947], [5.848, 9.635, 16.924], [3.899, 5.529, 20.97], [3.899, 6.878, 22.993], [5.848, 8.286, 22.993], [5.848, 9.635, 20.97], [3.899, 5.529, 25.015], [3.899, 6.878, 27.038], [5.848, 8.286, 27.038], [5.848, 9.635, 25.015], [3.899, 5.529, 29.061], [3.899, 6.878, 31.084], [5.848, 8.286, 31.084], [5.848, 9.635, 29.061]]}, "superlattice_after_relaxing": {"cell_A": [[7.798, 0.0, 0.0], [0.0, 11.028, 0.0], [0.0, 0.0, 32.095]], "symbols": ["Ge", "Ge", "Ge", "Ge", "Ge", "Ge", "Ge", "Si", "Si", "Ge", "Ge", "Ge", "Ge", "Ge", "Ge", "Ge", "Ge", "Ge", "Ge", "Ge", "Ge", "Ge", "Si", "Ge", "Si", "Si", "Ge", "Ge", "Si", "Ge", "Si", "Si", "Ge", "Ge", "Ge", "Ge", "Ge", "Ge", "Ge", "Si", "Si", "Ge", "Ge", "Ge", "Ge", "Ge", "Ge", "Ge", "Ge", "Ge", "Ge", "Ge", "Ge", "Ge", "Si", "Ge", "Si", "Si", "Ge", "Ge", "Si", "Ge", "Si", "Si", "Ge", "Ge", "Ge", "Ge", "Ge", "Ge", "Ge", "Ge", "Ge", "Ge", "Ge", "Ge", "Ge", "Ge", "Ge", "Ge", "Ge", "Ge", "Ge", "Ge", "Ge", "Ge", "Ge", "Ge", "Ge", "Ge", "Ge", "Ge", "Ge", "Ge", "Ge", "Ge", "Ge", "Ge", "Ge", "Ge", "Ge", "Ge", "Ge", "Ge", "Ge", "Ge", "Ge", "Ge", "Ge", "Ge", "Ge", "Ge", "Ge", "Ge", "Ge", "Ge", "Ge", "Ge", "Ge", "Ge", "Ge", "Ge", "Ge", "Ge", "Ge", "Ge", "Ge", "Ge"], "positions_A": [[7.801, 0.003, 0.999], [7.796, 1.38, 2.995], [1.955, 2.796, 3.025], [1.955, 4.172, 1.007], [7.76, 11.007, 4.979], [7.773, 1.406, 6.956], [1.958, 2.805, 6.939], [1.98, 4.164, 4.981], [7.797, 5.524, 0.986], [7.794, 6.859, 2.961], [1.981, 8.235, 2.981], [1.956, 9.623, 0.987], [0.018, 5.499, 4.978], [7.77, 6.885, 6.98], [1.954, 8.261, 6.965], [1.952, 9.632, 4.972], [3.896, 0.013, 0.978], [3.902, 1.37, 2.984], [5.845, 2.785, 2.981], [5.843, 4.178, 0.987], [3.936, 11.011, 4.98], [3.925, 1.4, 6.958], [5.841, 2.786, 6.969], [5.817, 4.131, 5.001], [3.899, 5.547, 1.032], [3.902, 6.836, 3.004], [5.816, 8.252, 3.029], [5.842, 9.628, 1.014], [3.883, 5.52, 4.963], [3.925, 6.863, 6.956], [5.842, 8.274, 6.945], [5.845, 9.6, 5.007], [7.793, 0.011, 8.95], [7.794, 1.38, 10.952], [1.954, 2.801, 10.971], [1.954, 4.184, 8.953], [7.761, 11.004, 12.931], [7.772, 1.399, 14.908], [1.957, 2.79, 14.884], [1.98, 4.164, 12.933], [7.787, 5.525, 8.941], [7.792, 6.855, 10.917], [1.981, 8.235, 10.939], [1.957, 9.637, 8.954], [0.019, 5.501, 12.936], [7.77, 6.908, 14.919], [1.955, 8.276, 14.933], [1.953, 9.633, 12.931], [3.904, 0.017, 8.947], [3.904, 1.374, 10.95], [5.846, 2.788, 10.942], [5.843, 4.157, 8.929], [3.935, 11.012, 12.941], [3.926, 1.388, 14.927], [5.842, 2.774, 14.925], [5.816, 4.135, 12.963], [3.91, 5.546, 8.963], [3.905, 6.835, 10.935], [5.817, 8.253, 10.966], [5.841, 9.609, 8.932], [3.882, 5.524, 12.896], [3.926, 6.883, 14.872], [5.842, 8.288, 14.885], [5.844, 9.605, 12.943], [-0.009, 0.021, 16.916], [-0.002, 1.36, 18.945], [1.949, 2.774, 18.934], [1.949, 4.133, 16.912], [0.002, 0.014, 20.969], [0.0, 1.365, 22.991], [1.95, 2.774, 22.988], [1.949, 4.12, 20.961], [0.0, 0.014, 25.012], [-0.0, 1.36, 27.036], [1.95, 2.769, 27.036], [1.95, 4.121, 25.014], [0.0, 0.017, 29.065], [0.001, 1.373, 31.086], [1.95, 2.789, 31.091], [1.948, 4.12, 29.057], [-0.012, 5.53, 16.924], [-0.002, 6.876, 18.947], [1.948, 8.287, 18.945], [1.951, 9.648, 16.931], [0.0, 5.53, 20.97], [-0.0, 6.876, 22.994], [1.95, 8.284, 22.992], [1.95, 9.631, 20.971], [-0.001, 5.529, 25.018], [-0.0, 6.88, 27.04], [1.95, 8.288, 27.036], [1.95, 9.634, 25.012], [-0.001, 5.529, 29.061], [0.001, 6.855, 31.101], [1.949, 8.269, 31.073], [1.949, 9.631, 29.06], [3.907, 0.018, 16.932], [3.901, 1.364, 18.952], [5.849, 2.772, 18.945], [5.849, 4.099, 16.907], [3.898, 0.015, 20.971], [3.899, 1.365, 22.992], [5.848, 2.774, 22.988], [5.849, 4.123, 20.965], [3.899, 0.014, 25.011], [3.899, 1.359, 27.034], [5.848, 2.769, 27.032], [5.848, 4.12, 25.012], [3.899, 0.014, 29.058], [3.898, 1.377, 31.07], [5.848, 2.786, 31.081], [5.85, 4.119, 29.051], [3.911, 5.529, 16.904], [3.902, 6.879, 18.932], [5.85, 8.29, 18.927], [5.847, 9.615, 16.88], [3.899, 5.531, 20.96], [3.899, 6.875, 22.991], [5.848, 8.285, 22.984], [5.848, 9.635, 20.957], [3.9, 5.531, 25.021], [3.899, 6.879, 27.05], [5.849, 8.289, 27.04], [5.848, 9.633, 25.011], [3.9, 5.527, 29.077], [3.898, 6.857, 31.123], [5.849, 8.27, 31.091], [5.849, 9.631, 29.071]]}, "run_times": ["r²SCAN+rVV10 relaxation of a strained layer in VASP, 2 runs (4 to 32 atoms): 135 to 1,200 s each on 16 vCPUs (AMD EPYC, Intel Xeon).", "r²SCAN and HSE06 levels of a strained layer in VASP, 2 runs (4 to 32 atoms): 192 to 3,344 s each on 16 vCPUs (AMD EPYC, Intel Xeon).", "r²SCAN levels of a strained layer, without and with spin–orbit coupling, in VASP, 2 runs (4 to 32 atoms): 44 to 540 s each on 16 vCPUs (AMD EPYC).", "r²SCAN relaxation of the superlattice in VASP (128 atoms): 1,975 s on 60 vCPUs (AMD EPYC)."]}